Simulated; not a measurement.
{"title": "The residual resistivity of CoSi2 (fluorite) with Pt on sites of Co, 2.9 for each 100 of all its sites, which is 9% of its Co sites", "composition, at.%": {"Co": 30.4, "Si": 66.7, "Pt": 2.9}, "the perfect crystal": "CoSi2 (fluorite), Fm-3m (225)", "series": ["The residual resistivity of CoSi2 (fluorite) with Pt on sites of Co", "The residual resistivity of CoSi2 (fluorite) with defects, about 3 for each 100 of all the crystal's sites", "The residual resistivity of silicides with Pt on sites of the other element, about 3 for each 100 of all the crystal's sites"], "method": "The Kubo–Greenwood formula, summed by our own script on the levels and velocities of plane-wave PAW DFT in VASP 6.6.1, in r²SCAN, PBEsol and LDA, all on structures that PBEsol relaxed at 400 eV on 2×2×2 k-points. Each method has one self-consistent run on each cell, on 8 other inequivalent k-points, at 400 eV, with a Gaussian smearing of 0.1 eV and the PBE PAW datasets Si, Co and Pt. These cells have no spin, since PBEsol, begun with parallel moments, had kept none over 0.15 μB by the end of its relaxation, though its iterations can lose weak ones. A periodic cell conducts perfectly by itself, so each one's conductivity, as a mean over directions, was summed with an added scattering rate η of 0.1 to 0.5 eV (a Lorentzian's half width), and fitted to 1/(ρ + aη) + cη. The result is the cells' mean ρ, and the extrapolation is our own. The atoms are at rest, so it leaves out phonons, as well as grain boundaries, surfaces, spin–orbit coupling and localisation beyond the cell.", "structures found by": "Three supercells of different shapes each had 69 Co and 138 Si sites. In each, 6 random Co atoms were replaced by Pt. Each cell was shaken and relaxed on the learned potential PET-MAD, and PBEsol then relaxed its atoms and its cell. The disorder is frozen in, and wasn't annealed. We didn't calculate whether the crystal would hold so much, or would hold it in this form, so a real film may instead have other defects, clusters or a second phase.", "our tests": "We compared about 680 of our results with about 3 defects for each 100 sites, in PBEsol, with the dilute limit by another method and program, which they needn't match exactly. In hosts with ample carriers, about 530 defects with no spin gave a median of 0.99 times that limit, with four fifths between 0.78 and 1.22 times, and all between 0.3 and 2.5. Another 70 weak scatterers, whose limit is under 5 µΩ·cm, gave 0.8 to 2.3 times, and 34 that were run with spin 0.2 to 1.9. In semimetals and other hosts with few carriers, 46 gave 0.1 to 3.3 times. That leaves out the cases that we call unresolved and ten whose guests lay in another place, and no larger amount was compared. The functionals share these errors, so their spread is no bound on them.", "lab check": "This method narrowly passed its lab check on crystals. r²SCAN (or PBEsol, for three with moments) was off by a factor of 1.32 on average, where our limit for passing is 1.35, against the measured residual resistivities of 21 crystals with 2 to 26% of vacancies or solutes. It gave 0.6 to 1.3 times the measured value, but 3.5 times for one nitride whose perfect crystal is unstable. It put in the right order all ten pairs that differ only in amount, and whose measured values differ by over 20%. None had interstitials or exchanged atoms, and none was of NiAl, TiN, Ru, Mo, Rh or Ir.", "doubts": ["Some of these results are doubtful; see the notes after them."], "results": {"r²SCAN": {"the residual resistivity, in µΩ·cm": 5.3, "the same from each cell alone, µΩ·cm": [5.2, 4.7, 6.0], "the same from η of 0.2 to 0.6 eV, µΩ·cm": 7.0, "the same for the perfect crystal, which should give zero, µΩ·cm": 0.3, "states at the Fermi level, per eV and atom": 0.28, "the perfect crystal's states there": 0.31}, "PBEsol": {"the residual resistivity, in µΩ·cm": 4.9, "the same from each cell alone, µΩ·cm": [5.0, 4.3, 5.4], "the same from η of 0.2 to 0.6 eV, µΩ·cm": 6.6, "the same for the perfect crystal, which should give zero, µΩ·cm": 0.4, "states at the Fermi level, per eV and atom": 0.3, "the perfect crystal's states there": 0.34}, "LDA": {"the residual resistivity, in µΩ·cm": 4.7, "the same from each cell alone, µΩ·cm": [4.9, 4.2, 5.2], "the same from η of 0.2 to 0.6 eV, µΩ·cm": 6.4, "the same for the perfect crystal, which should give zero, µΩ·cm": 0.4, "states at the Fermi level, per eV and atom": 0.3, "the perfect crystal's states there": 0.34}}, "the methods' range, as % of their mean": 12, "the resistivity over the number of defects for each 100 of all the sites, µΩ·cm": {"r²SCAN": 1.8, "PBEsol": 1.7, "LDA": 1.6}, "each element's rough share of the states at the Fermi level within the atoms' spheres, in r²SCAN, %": {"Co": 73, "Si": 22, "Pt": 4}, "the relaxed cells, in PBEsol": {"density, g/cm³": 5.51, "the perfect crystal's density, g/cm³": 5.09, "swelling over the perfect crystal with as many sites, % by volume (unsure by 0.5 points or more)": 2.0, "the largest principal strain of any cell against the perfect crystal, at equal volumes, % (unsure by up to 2 points)": 0.5, "rms move of the atoms from their sites, Å": 0.08, "shortest and typical distance from an atom of the first element to the nearest of the second, Å": {"Pt–Pt": [3.79, 3.83], "Pt–Co": [3.74, 3.77], "Pt–Si": [2.43, 2.44], "Co–Co": [3.71, 3.74], "Co–Si": [2.25, 2.28], "Si–Si": [2.48, 2.6]}}, "the first cell": {"vectors, Å": [[5.347, -8.043, 8.087], [-10.659, -8.017, -2.694], [7.968, -8.004, -10.71]], "atoms, Å": [["Si", 1.36, -14.61, -9.26], ["Si", 3.98, -12.0, -6.66], ["Si", 3.99, -11.99, -9.34], ["Si", 6.62, -9.35, -6.66], ["Si", 6.62, -9.35, -9.32], ["Si", -1.45, -14.6, -9.26], ["Si", 1.3, -17.37, -6.64], ["Si", 3.9, -14.61, -3.89], ["Si", 3.91, -14.62, -6.71], ["Si", 6.64, -12.01, -3.97], ["Si", 6.64, -12.03, -6.64], ["Si", -1.36, -17.36, -6.65], ["Si", -1.45, -17.46, -9.25], ["Si", 1.29, -14.68, -6.64], ["Si", 3.92, -17.45, -3.87], ["Si", 6.66, -14.7, -1.28], ["Si", 6.75, -14.63, -3.87], ["Si", 9.3, -12.02, -1.28], ["Si", 9.31, -12.04, -3.95], ["Si", 1.3, -17.36, -3.96], ["Si", 6.67, -17.39, -1.26], ["Si", 3.97, -6.66, -6.68], ["Si", 9.33, -14.73, -1.25], ["Si", 1.31, -20.04, -1.28], ["Si", 1.31, -20.06, -3.95], ["Si", 3.98, -17.37, -1.27], ["Si", -1.35, -12.01, -9.35], ["Si", 1.31, -9.33, -6.68], ["Si", -1.34, -14.71, -6.66], ["Si", 1.31, -12.01, -4.0], ["Si", 1.33, -12.02, -6.67], ["Si", 3.98, -9.34, -4.0], ["Si", 3.99, -9.36, -6.67], ["Si", -4.03, -14.68, -6.68], ["Si", -4.03, -14.7, -9.35], ["Si", -1.36, -12.0, -6.68], ["Si", 1.32, -14.71, -3.99], ["Si", 3.99, -12.02, -1.31], ["Si", 4.0, -12.03, -3.98], ["Si", 6.65, -9.35, -1.32], ["Si", 6.65, -9.37, -3.97], ["Si", -1.35, -14.69, -4.01], ["Si", 1.34, -17.4, -1.3], ["Si", 4.0, -14.71, 1.36], ["Si", 4.01, -14.72, -1.29], ["Si", 6.66, -12.04, 1.35], ["Si", 6.67, -12.04, -1.29], ["Si", -1.35, -17.37, -1.34], ["Si", -1.34, -17.39, -3.99], ["Si", 1.32, -14.69, -1.32], ["Si", 6.69, -14.73, 1.38], ["Si", -6.68, -12.03, -6.73], ["Si", 9.34, -12.06, 1.38], ["Si", -4.01, -9.34, -6.73], ["Si", -3.99, -12.04, -6.71], ["Si", -1.34, -9.35, -4.05], ["Si", -1.33, -9.36, -6.71], ["Si", 1.34, -6.67, -4.04], ["Si", -1.32, -12.04, -4.03], ["Si", 1.35, -9.36, -1.34], ["Si", 1.36, -9.38, -4.03], ["Si", 3.99, -6.68, -1.35], ["Si", 4.0, -6.69, -4.01], ["Si", -4.01, -12.04, -4.04], ["Si", -1.31, -14.73, -1.36], ["Si", 1.35, -12.03, 1.34], ["Si", 1.35, -12.05, -1.34], ["Si", 3.99, -9.36, 1.32], ["Si", 4.01, -9.37, -1.33], ["Si", -4.01, -14.71, -1.39], ["Si", -4.0, -14.71, -4.03], ["Si", -1.32, -12.03, -1.37], ["Si", 1.36, -14.72, 1.34], ["Si", 4.08, -11.96, 3.95], ["Si", 4.01, -12.04, 1.35], ["Si", 6.59, -9.45, 3.94], ["Si", 6.68, -9.38, 1.34], ["Si", -1.25, -14.63, 1.25], ["Si", 1.34, -4.02, -4.04], ["Si", -6.61, -9.45, -3.98], ["Si", -1.24, -17.48, 1.27], ["Si", -4.07, -6.75, -4.14], ["Si", -3.98, -9.37, -4.06], ["Si", -1.15, -6.68, -1.36], ["Si", -1.24, -6.76, -4.13], ["Si", 1.34, -4.02, -1.37], ["Si", -3.99, -12.05, -1.38], ["Si", -1.22, -9.44, 1.42], ["Si", -1.23, -9.45, -1.44], ["Si", 1.36, -6.7, 1.33], ["Si", 1.38, -6.69, -1.35], ["Si", -6.67, -12.06, -1.36], ["Si", -6.66, -12.05, -4.05], ["Si", -4.06, -9.44, -1.43], ["Si", -1.31, -12.04, 1.32], ["Si", 1.36, -9.36, 4.05], ["Si", 1.37, -9.36, 1.33], ["Si", 3.93, -6.78, 3.95], ["Si", 4.0, -6.69, 1.32], ["Si", -3.9, -11.98, 1.25], ["Si", -1.26, -14.63, 4.11], ["Si", -4.07, -3.92, -1.25], ["Si", 1.28, -11.96, 3.95], ["Si", 4.0, -9.37, 6.74], ["Si", 4.0, -9.37, 4.04], ["Si", -3.99, -14.72, 4.23], ["Si", -3.99, -14.71, 1.15], ["Si", -1.32, -12.04, 4.06], ["Si", 1.26, -1.42, -1.26], ["Si", -6.63, -6.61, -1.39], ["Si", -6.61, -9.45, -1.41], ["Si", 3.91, -14.61, -9.28], ["Si", -4.14, -6.68, -1.33], ["Si", 6.64, -12.01, -9.35], ["Si", -1.25, -3.93, -1.25], ["Si", -9.41, -9.46, -1.39], ["Si", -4.06, -9.44, 1.43], ["Si", 6.73, -14.62, -6.73], ["Si", -1.23, -6.61, 1.43], ["Si", 9.3, -12.04, -6.66], ["Si", 1.34, -4.03, 1.37], ["Si", 1.36, -17.44, -9.27], ["Si", 4.06, -19.98, -6.56], ["Si", 6.73, -17.44, -3.87], ["Si", -1.23, -9.43, 3.98], ["Si", 9.32, -14.7, -3.96], ["Si", 1.35, -6.7, 4.06], ["Si", 1.23, -19.98, -6.56], ["Si", -6.75, -11.98, 1.27], ["Si", 3.9, -17.44, -6.71], ["Si", 6.65, -20.03, -3.94], ["Si", 3.98, -9.33, -9.34], ["Si", 9.33, -17.37, -3.96], ["Si", 11.95, -14.71, -1.24], ["Si", 11.9, -14.79, -3.87], ["Si", 3.97, -20.04, -3.93], ["Si", -1.45, -14.61, -12.07], ["Si", 1.29, -11.99, -9.33], ["Co", 2.62, -13.32, -10.67], ["Co", 5.31, -10.66, -10.69], ["Co", -0.03, -18.72, -7.98], ["Co", 2.63, -16.03, -7.98], ["Co", 5.32, -13.34, -8.01], ["Co", 7.96, -10.71, -7.99], ["Co", 2.64, -18.71, -5.29], ["Co", 8.0, -13.36, -5.3], ["Co", 5.32, -18.72, -2.59], ["Co", 8.01, -16.05, -2.6], ["Co", 10.63, -13.38, -2.59], ["Co", -2.71, -13.33, -10.69], ["Co", -2.7, -16.03, -8.0], ["Co", -0.03, -13.34, -7.98], ["Co", 2.65, -10.68, -8.0], ["Co", 5.31, -8.01, -7.99], ["Co", -0.02, -16.04, -5.32], ["Co", 2.64, -13.35, -5.32], ["Co", 5.32, -10.69, -5.32], ["Co", -0.02, -18.71, -2.64], ["Co", 2.65, -16.04, -2.62], ["Co", 5.33, -13.36, -2.62], ["Co", 7.98, -10.7, -2.63], ["Co", 5.34, -16.05, 0.05], ["Co", 8.0, -13.38, 0.05], ["Co", -5.35, -13.36, -8.04], ["Co", -2.68, -10.68, -8.04], ["Co", -2.67, -13.37, -5.35], ["Co", -0.01, -10.68, -5.35], ["Co", 2.66, -8.02, -5.35], ["Co", -2.67, -16.04, -2.68], ["Co", 0.0, -13.37, -2.68], ["Co", 2.67, -10.7, -2.67], ["Co", 5.32, -8.02, -2.66], ["Co", 0.01, -16.05, 0.0], ["Co", 2.68, -13.37, 0.02], ["Co", 5.33, -10.7, 0.01], ["Co", 5.35, -13.38, 2.69], ["Co", 8.0, -10.72, 2.69], ["Co", -5.32, -10.71, -5.39], ["Co", -2.67, -8.02, -5.4], ["Co", -5.34, -13.37, -2.7], ["Co", -2.66, -10.7, -2.72], ["Co", 0.04, -8.03, -2.71], ["Co", 2.66, -5.34, -2.7], ["Co", -2.64, -13.36, -0.06], ["Co", 0.03, -10.71, -0.01], ["Co", 2.67, -8.02, -0.02], ["Co", 0.0, -13.36, 2.68], ["Co", 2.68, -10.68, 2.67], ["Co", 5.32, -8.04, 2.65], ["Co", 5.34, -10.7, 5.39], ["Co", -8.0, -10.73, -2.69], ["Co", -5.35, -8.03, -2.71], ["Co", -5.33, -10.71, -0.01], ["Co", 0.04, -5.34, 0.01], ["Co", -2.64, -10.72, 2.7], ["Co", 0.05, -8.03, 2.7], ["Co", 2.66, -5.37, 2.69], ["Co", -2.65, -13.35, 5.44], ["Co", 0.02, -10.71, 5.41], ["Co", 2.68, -8.05, 5.4], ["Co", 7.94, -8.02, -10.67], ["Pt", -0.04, -16.04, -10.68], ["Pt", 5.33, -16.03, -5.3], ["Pt", -2.65, -16.06, 2.69], ["Pt", -2.67, -5.33, -2.71], ["Pt", -2.64, -8.04, 0.02], ["Pt", -5.33, -13.38, 2.7]]}, "notes_on_the_results": {"doubts": ["In r²SCAN, PBEsol and LDA a higher range of η moves the value by over 20%."]}, "run_times": ["relaxations with the learned potential PET-MAD, and not DFT, 4 runs (207 atoms): 38 to 48 s each on 4 vCPUs (AMD EPYC).", "PBEsol test for moments, in VASP, 4 runs (207 atoms): 961 to 2,095 s each on 32 vCPUs (AMD EPYC).", "PBEsol relaxation, in VASP, 4 runs (207 atoms): 531 to 1,824 s each on 32 vCPUs (AMD EPYC, Intel Xeon).", "r²SCAN single point with optical matrix elements, in VASP, 6 runs (207 atoms): 1,661 to 3,648 s each on 32 vCPUs (AMD EPYC, Intel Xeon).", "PBEsol single point with optical matrix elements, in VASP, 6 runs (207 atoms): 1,045 to 2,620 s each on 32 vCPUs (AMD EPYC, Intel Xeon).", "LDA single point with optical matrix elements, in VASP, 6 runs (207 atoms): 1,240 to 2,270 s each on 32 vCPUs (AMD EPYC, Intel Xeon)."]}